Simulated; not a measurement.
{"formula": "Sr2Pd4SnBi3", "space_group": "P-4m2", "property": "relaxed structure and formation energy", "method": {"name": "r²SCAN+rVV10", "program": "dft"}, "notes": ["A learned potential took the relaxation's first steps, and DFT finished it. No distortion of lower symmetry was looked for, except any that an order of spins or orbitals brings, so the crystal may be unstable against one.", "The values with spin–orbit coupling rest on a further run, with no atom moved. All the others leave it out. In our tests on four compounds of Pb, formation energies lay 0.12 eV per atom below measured enthalpies on average without the coupling, and 0.03 below with it.", "The hull is built from a list of measured and predicted phases of these elements, in the same method. Most of those were relaxed by a learned potential and then loosely by DFT, which in a few left the potential's cell as it was.", "In our tests the cohesive energies of 22 transition metals missed by 0.4 eV per atom on average, and a compound carries its elements' errors in proportion.", "Without spin–orbit coupling, which lowers free atoms of Tl, Pb, Bi and Po, the cohesive energy is too high.", "The states at the Fermi level are averaged over about 0.1 eV.", "A label such as Pd1 counts that element's sites, in the structure's order.", "Our list of phases has no other structure of this formula, so none was compared."], "structure": {"cell": {"a": 4.731, "c": 10.959}, "sites": [["Sr", "2g", 0, 0.5, 0.2403], ["Pd", "1a", 0, 0, 0], ["Pd", "1b", 0.5, 0.5, 0], ["Pd", "2g", 0, 0.5, 0.626], ["Sn", "1c", 0.5, 0.5, 0.5], ["Bi", "1d", 0, 0, 0.5], ["Bi", "2g", 0, 0.5, 0.8718]], "relaxed_in": "r²SCAN+rVV10", "before_relaxation": {"source": "a calculated one from the Alexandria database", "space_group": "P-4m2", "cell": {"a": 4.824, "c": 10.998}, "sites": [["Sr", "2g", 0, 0.5, 0.2384], ["Pd", "1a", 0, 0, 0], ["Pd", "1b", 0.5, 0.5, 0], ["Pd", "2g", 0, 0.5, 0.6256], ["Sn", "1c", 0.5, 0.5, 0.5], ["Bi", "1d", 0, 0, 0.5], ["Bi", "2g", 0, 0.5, 0.8732]]}}, "values": {"formation_energy_eV_per_atom": -0.652, "energy_above_hull_meV_per_atom": 39, "cohesive_energy_eV_per_atom": 3.93, "band_gap_eV": 0.0, "states_at_fermi_level_per_eV_per_atom": 0.49, "unenhanced_sommerfeld_coefficient_mJ_per_K2_per_mol_of_atoms": 1.17, "density_g_per_cm3": 9.12, "volume_Å3_per_atom": 24.53, "magnetic_order": "none", "formation_energy_with_spin_orbit_eV_per_atom": -0.617, "band_gap_with_spin_orbit_eV": 0.0, "states_at_fermi_level_with_spin_orbit_per_eV_per_atom": 0.5, "dimensions_of_bonding": 3, "is_polar": false, "nearest_neighbours_Å": {"Pd–Bi": 2.69, "Pd–Sn": 2.74, "Sr–Pd": 3.54}, "neighbours": {"Sr": "8 Pd (4 at 3.54 and 4 at 3.65 Å), 6 Bi (4 at 3.56 and 2 at 3.70 Å) and 2 Sn at 3.70 Å [1 more Bi at 4.04 Å]", "Pd1 and Pd2": "4 Bi at 2.75 Å, 4 Pd at 3.35 Å and 4 Sr at 3.54 Å", "Pd3": "3 Bi (1 at 2.69 and 2 at 2.74 Å), 2 Sn at 2.74 Å and 4 Sr at 3.65 Å", "Sn": "4 Pd at 2.74 Å, 4 Bi at 3.35 Å and 4 Sr at 3.70 Å [distorted cuboctahedron]", "Bi1": "4 Pd at 2.74 Å, 4 Sn at 3.35 Å and 4 Sr at 3.70 Å [distorted cuboctahedron]", "Bi2": "5 Pd (1 at 2.69 and 4 at 2.75 Å) and 4 Sr at 3.56 Å [1 more Sr at 4.04 Å]"}, "lowest_mixture_of_other_formulas": [{"formula": "Sr2Pd3Bi4", "space_group": "I4/mmm", "share_of_atoms": 0.471, "formation_energy_eV_per_atom": -0.66, "structure_is_by_analogy": true}, {"formula": "Pd2Sn", "space_group": "Pnma", "share_of_atoms": 0.3, "formation_energy_eV_per_atom": -0.557, "structure_is_from": "the Materials Project"}, {"formula": "SrPdBi", "space_group": "Pnma", "share_of_atoms": 0.129, "formation_energy_eV_per_atom": -0.833, "structure_is_by_analogy": true}, {"formula": "Sr11Bi10", "space_group": "I4/mmm", "share_of_atoms": 0.1, "formation_energy_eV_per_atom": -1.06, "structure_is_from": "the Materials Project"}], "energy_above_that_mixture_meV_per_atom": 39}, "notes_on_the_results": {"notes": ["The formation energy is relative to fcc Sr (ferromagnetic in r²SCAN+rVV10, unlike the real metal; the moments lower that metal by about 8 meV per Sr atom), fcc Pd (ferromagnetic in r²SCAN+rVV10, unlike the real metal; the moments lower that metal by about 10 meV per Pd atom), grey Sn and rhombohedral Bi.", "No lower state came from starting with parallel or opposed spins."], "on_the_method": {"known_error": "On compounds with a large volume per atom in our tests, it missed measured formation enthalpies by 0.06 eV per atom and volumes by 1.7% on average. Its competing phases and elements may have used any of our builds. Put on one zero, their energies agreed within 0.13 meV per atom in nine of ten, but about one magnetic run in fifty ended in another state."}}, "run_times": {"relaxation_and_ground_state": ["The learned potential PET-MAD, first guess at the structure, which DFT may not use (10 atoms): 48 s on 4 vCPUs (Intel Xeon).", "r²SCAN+rVV10 single point, 7 runs (10 atoms): from 13 s (128 k-points, light settings) to 26 s (384 k-points) on 4 vCPUs (AMD EPYC), summing to 2.5 min.", "r²SCAN+rVV10 single point, 3 runs (20 atoms, 64 k-points, spin-polarised, light settings): 17 to 35 s each on 16 vCPUs (AMD EPYC), summing to 77 s.", "r²SCAN+rVV10 relaxation (10 atoms, 144 k-points, 5 steps): 13 s on 16 vCPUs (AMD EPYC).", "r²SCAN+rVV10 single point with band energies (10 atoms, 196 k-points, bands at 101 k-points): 19 s on 16 vCPUs (AMD EPYC).", "r²SCAN+rVV10 single point with density of states (10 atoms, 72 k-points, 576-point k-mesh for the density of states): 14 s on 16 vCPUs (AMD EPYC).", "r²SCAN+rVV10+SOC single point with density of states (10 atoms, 72 k-points, 576-point k-mesh for the density of states): 41 s on 16 vCPUs (AMD EPYC).", "Together these used 57 vCPU-minutes."]}}